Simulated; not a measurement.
{"formula": "C6H20N4Si", "space_group": "P-1", "property": "orbital make-up of the electronic states", "method": {"name": "r²SCAN+rVV10, with Löwdin's projections of the states", "program": "our DFT code", "known_error": "In our tests on 61 crystals, our DFT code and VASP agreed within 0.05 eV on a centre and 1 point on a share nine times in ten, but another choice of orbitals often changes a share by 10 to 60% of itself, and typically moves a centre by 0.1 eV, or by 0.3 for an early metal's d and 0.7 for a metal's p."}, "notes": ["Our DFT code projects the states on free atoms' orbitals, made orthogonal by Löwdin's method, and our own script averages over energy, so counts and shares are approximate.", "A shell's centre is the mean energy of the middle 80% of its filled states, over all its element's atoms, and its marks are the means around their 10% and 90% points. Its count includes its share of the bonds, so a formally empty shell has one too.", "What a shell has below the lowest energy that is counted, as in the 2s bands of N, O and F, is left out, so its count can be short.", "Energies are from the valence-band top, and states are counted down to −12 eV. A shell may have gaps between its marks, so its centre is a mean and needn't be a level. Weight in a distant band can pull a mark far out, and the centre too.", "The shares of the highest filled and the lowest empty state are means over any states that are degenerate with them. Those within 0.3 eV can differ, since a flatter band nearby can outweigh that state.", "The remaining notes are on the crystal's structure and ground state.", "In a crystal of molecules, the gap in r²SCAN+rVV10 was typically 35 to 45% narrower than by G₀W₀ in our tests."], "caution": "Some of these results are doubtful; see the notes after them.", "values": {"filled_shells": {"N 2p": {"electrons_per_atom": 3.6, "centre_eV": -4.24, "lower_mark_eV": -8.5, "upper_mark_eV": -0.4}, "H 1s": {"electrons_per_atom": 0.6, "centre_eV": -5.49, "lower_mark_eV": -9.4, "upper_mark_eV": -2.9}, "Si 3p": {"electrons_per_atom": 1.4, "centre_eV": -4.13, "lower_mark_eV": -7.9, "upper_mark_eV": -2.2}, "C 2p": {"electrons_per_atom": 3.3, "centre_eV": -5.28, "lower_mark_eV": -7.6, "upper_mark_eV": -3.2}}, "shares_within_0.3_eV_of_the_valence_band_top_percent": {"N 2p": 80, "H 1s": 8, "C 2p": 5, "Si 3p": 1, "the rest": 6}, "shares_within_0.3_eV_of_the_conduction_band_bottom_percent": {"H 1s": 45, "C 2p": 7, "N 2p": 3, "Si 3p": 1, "the rest": 45}, "shares_of_the_highest_filled_state_percent": {"N 2p": 79, "H 1s": 10, "C 2p": 4, "Si 3p": 1, "the rest": 7}, "shares_of_the_lowest_empty_state_percent": {"H 1s": 46, "C 2p": 6, "N 2p": 2, "the rest": 46}}, "structure": {"cell": {"a": 8.133, "b": 8.433, "c": 8.528, "alpha": 116.74, "beta": 98.01, "gamma": 89.83}, "sites": [["N", "2i", 0.1118, 0.2788, 0.1651], ["N", "2i", 0.1953, 0.7367, 0.0731], ["N", "2i", 0.2247, 0.9164, 0.2067], ["N", "2i", 0.2336, 0.4021, 0.1705], ["H", "2i", 0.0071, 0.9179, 0.3107], ["H", "2i", 0.0756, 0.4059, 0.586], ["H", "2i", 0.0726, 0.3683, 0.7735], ["H", "2i", 0.1587, 0.1724, 0.179], ["H", "2i", 0.1412, 0.8126, 0.6559], ["H", "2i", 0.1636, 0.0855, 0.4562], ["H", "2i", 0.1668, 0.9805, 0.8778], ["H", "2i", 0.1843, 0.8611, 0.4186], ["H", "2i", 0.2063, 0.6442, 0.12], ["H", "2i", 0.2632, 0.4274, 0.7292], ["H", "2i", 0.2461, 0.56, 0.4444], ["H", "2i", 0.2738, 0.2458, 0.9089], ["H", "2i", 0.3272, 0.8356, 0.8018], ["H", "2i", 0.3956, 0.3968, 0.3854], ["H", "2i", 0.4081, 0.2084, 0.0707], ["H", "2i", 0.4251, 0.0982, 0.3667], ["H", "2i", 0.4392, 0.4054, 0.0484], ["H", "2i", 0.4208, 0.5896, 0.3534], ["H", "2i", 0.4611, 0.8737, 0.3198], ["H", "2i", 0.4617, 0.9435, 0.1516], ["Si", "2i", 0.0977, 0.6899, 0.8626], ["C", "2i", 0.1306, 0.4506, 0.7248], ["C", "2i", 0.1405, 0.9464, 0.3562], ["C", "2i", 0.1924, 0.8435, 0.7926], ["C", "2i", 0.3291, 0.492, 0.3483], ["C", "2i", 0.3444, 0.3106, 0.0425], ["C", "2i", 0.4028, 0.9598, 0.2644]], "relaxed_in": "r²SCAN+rVV10", "starting_structure": "a measured one from the Crystallography Open Database"}, "ground_state": {"method": "r²SCAN+rVV10", "program": "our DFT code", "energy_above_hull_meV_per_atom": 201, "magnetic_order": "none"}, "notes_on_the_results": {"notes": ["The rest of the states lies in shells that aren't named, such as most elements' outer s, or in no orbital, as between the atoms. At the conduction-band bottom it is so large that the named shells are a poor description.", "The remaining notes are on the crystal's structure and ground state.", "Its volume ends 6% smaller than in the measured structure from which it began. The calculation leaves out thermal and zero-point expansion."]}, "run_times": {"this_property": ["Our DFT code, r²SCAN+rVV10 single point with density of states (62 atoms, 48 k-points, 448-point k-mesh for the density of states): 1.9 min on 16 vCPUs (Intel Xeon)."]}}